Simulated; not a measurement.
{"formula": "Sr2LaPd4Sn3", "space_group": "P-4m2", "property": "electric field gradients and quadrupole couplings", "method": {"name": "r²SCAN", "program": "our DFT code", "known_error": "In our tests on 74 crystals, 83 quadrupole couplings of various elements lay typically 10% from the measured ones, and within 25% four times in five, though small ones can be far off."}, "notes": ["The gradients are for atoms at rest. Vzz is the tensor's principal value of largest size. A coupling is the size of eQVzz/h, for the isotope's tabulated quadrupole moment Q (Stone, IAEA, INDC(NDS)-0833, 2021). A site's number counts its element's sites in the structure's order.", "Spin–orbit coupling is left out, which can move the gradients at and beside Sn. In our tests it moved some heavy elements' by next to nothing, and Bi's in Bi₂Se₃ by over half."], "caution": "Some of these results are doubtful; see the notes after them.", "structure": {"cell": {"a": 4.74, "c": 11.083}, "sites": [["Sr", "2g", 0, 0.5, 0.2786], ["La", "1a", 0, 0, 0], ["Pd", "1c", 0.5, 0.5, 0.5], ["Pd", "1d", 0, 0, 0.5], ["Pd", "2g", 0, 0.5, 0.8531], ["Sn", "1b", 0.5, 0.5, 0], ["Sn", "2g", 0, 0.5, 0.6156]], "relaxed_in": "r²SCAN", "starting_structure": "a calculated one from the Alexandria database"}, "values": {"sites": {"Sr": {"Vzz_1e21_V_per_m2": 1.98, "asymmetry": 0.03, "isotope": "87Sr", "quadrupole_coupling_size_MHz": 14.6, "highest_NQR_line_MHz": 2.43}, "La": {"Vzz_1e21_V_per_m2": 22.3, "asymmetry": 0.0, "Vzz_axis": "along c", "isotope": "139La", "quadrupole_coupling_size_MHz": 111, "highest_NQR_line_MHz": 23.8}, "Pd1": {"Vzz_1e21_V_per_m2": 5.12, "asymmetry": 0.0, "isotope": "105Pd", "quadrupole_coupling_size_MHz": 81.7, "highest_NQR_line_MHz": 24.5}, "Pd2": {"Vzz_1e21_V_per_m2": 2.16, "asymmetry": 0.0, "isotope": "105Pd", "quadrupole_coupling_size_MHz": 34.5, "highest_NQR_line_MHz": 10.4}, "Pd3": {"Vzz_1e21_V_per_m2": 18.5, "asymmetry": 0.25, "isotope": "105Pd", "quadrupole_coupling_size_MHz": 296, "highest_NQR_line_MHz": 87.7}, "Sn1": {"Vzz_1e21_V_per_m2": 10.5, "asymmetry": 0.0}, "Sn2": {"Vzz_1e21_V_per_m2": -3.14, "asymmetry": 0.52}}}, "ground_state": {"method": "r²SCAN", "program": "our DFT code", "energy_above_hull_meV_per_atom": 55, "magnetic_order": "none"}, "notes_on_the_results": {"notes": ["The gradient at Pd1, Pd2 and Pd3 is what is left of large parts that cancel. In our repeats of gradients over 0.3 × 10²¹ V/m² that passed our other checks, our DFT code's and VASP's sizes differed by over a quarter at 3 of 36 sites of Pd and 12 of 55 of Pt.", "At Sr, Pd1, Pd2, Pd3, Sn1 and Sn2, a coarser mesh of k-points may change the gradient by up to a quarter, or by 0.04 × 10²¹ V/m² where it is small."]}, "run_times": {"this_property": ["Our DFT code, r²SCAN single point with electric field gradients, 2 runs (10 atoms): 18 s (768 k-points) and 33 s (1,620 k-points) on 16 vCPUs (AMD EPYC)."]}}